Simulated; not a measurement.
{"material": "amorphous SiO₂/largely crystalline HfO₂ with an oxide layer of 75% V and 25% La", "family": "dipole layers between amorphous silica and largely crystalline hafnia", "design": {"dopant": "La", "codopant": "V", "share": 75}, "added_cations_1e14_per_cm2": {"La": 1.81, "V": 5.44}, "method": "Learned potentials made this structure. NEP89 quenched the two films, and PET-MAD relaxed them, and then, with every mass set to 25 u, melted the middle of the stack at 5000 K, held it at 3200 K for 4.5 ps, cooled it to 1400 K in 9 ps and then to 100 K, and relaxed it. r²SCAN at 500 eV (PAW, Γ point, dipole correction) then relaxed it for up to 12 steps, towards 0.12 eV/Å. Atoms tagged 0 stayed where the potentials put them, and those tagged 2 moved as one body. The undoped stacks' and crystalline oxides' values were calculated beforehand in the DFT code, with the same PAW files. A threshold shift is the vacuum step of a blank, which is the same stack with a layer of HfO₂, less this stack's.", "check_against_measurements": "This method missed its check: for six elements, differences between mean shifts were 0.32 V off, where 0.25 was allowed and predicting no change gives 0.44. That supports a large change's direction, and not its size. The other quantities are unchecked. No measured shift was compared for V.", "limits": "There is no silicon channel, gate metal or fixed charge, and the layer was put at the interface by hand. The potentials have no explicit long-range electrostatics. PET-MAD's energies favour large dipoles more than r²SCAN's do, so it probably exaggerates differences between layers. The slab's free faces can set its gap. The melt's height is fixed by an assumed volume for each oxide, which the added thickness mostly repeats.", "note": "This is one small glass. Its step scatters from glass to glass by 0.6 to 1.2 V, depending on the layer, so only the mean of many is a prediction. A state's shares are as the DFT code divides it among the atoms, and another division would give other shares.", "zero_of_the_shifts": "The blank only adds HfO₂ to HfO₂, which should shift nothing, yet its vacuum step lies 0.26 ± 0.05 V from that of the stack with no layer, for an unknown cause. So the zero of these shifts is unsure by about that much, and those from the blank were mostly more negative than the measured ones.", "threshold_shift_of_all_cells_V": {"mean": -0.343, "standard_error": 0.073, "cells": 127, "mean_from_the_stack_with_no_layer": -0.077}, "r2SCAN": {"vacuum_step_hafnia_less_silica_eV": 1.392, "slab_gap_eV": 1.916, "highest_filled_state_shares": {"O": 0.95, "Si": 0.0, "Hf": 0.05, "V": 0.0, "La": 0.0}, "lowest_empty_state_shares": {"O": 0.5, "Si": 0.46, "Hf": 0.0, "V": 0.03, "La": 0.0}, "threshold_shift_V": -2.658, "largest_force_left_eV_per_angstrom": 0.087, "dopants": {"La": {"effective_coordination_number": 6.24, "oxygen_bond_angstrom": 2.508, "share_of_its_oxygens_on_Si": 0.09, "share_of_its_oxygens_on_Hf": 0.36}, "V": {"effective_coordination_number": 4.03, "oxygen_bond_angstrom": 1.74, "share_of_its_oxygens_on_Si": 0.12, "share_of_its_oxygens_on_Hf": 0.5}}, "Si_O_Si_bridges": 45, "oxygens_on_one_Si": 5, "O_O_bonds": 0}, "structure_from_the_learned_potentials": {"cell_angstrom": [10.5, 10.5, 30.0], "elements": "O O Si O O O O O O Si Si O Si Si Si O O O Si O O O Si O O O Si Si O O Si O O O Si O Si O O Si O O O O O Si O Si O Si Si O O Si Si Si O O O O O Si O O O O Si Si O O O O Hf O O Hf Hf O O Hf O O O Hf O O O O O O O O O Hf O O O Hf Hf O O Hf O Hf O O Hf O Hf O Hf O O O Hf O Hf Hf O O O O O Hf Hf O Hf Hf Hf Hf O O O O O O Hf O O O O Hf O O O V O O O La O V O O O O La O V O O O O V O O O V O V", "tags": "01111011100000101111101111100001011011100010001001100011011011101101010121122121111122211211222211222111122221212111122222112112111111221122222211111111111111111111111111", "positions_angstrom": [[4.499, 5.243, 8.124], [2.05, 2.83, 9.805], [8.369, 5.233, 10.146], [8.387, 7.486, 13.411], [5.953, 7.659, 12.428], [5.368, 9.921, 7.954], [9.064, 5.311, 15.708], [10.238, 0.142, 10.226], [2.534, 6.128, 9.819], [0.792, 3.009, 8.775], [7.914, 2.068, 6.5], [8.447, 5.785, 8.634], [2.76, 0.124, 5.76], [0.438, 2.083, 5.99], [1.898, 7.193, 10.952], [2.792, 8.955, 5.347], [3.142, 7.082, 15.891], [0.9, 8.3, 10.297], [3.772, 5.19, 9.543], [9.92, 5.094, 10.604], [3.22, 7.887, 11.548], [0.823, 3.657, 5.605], [5.772, 9.173, 13.042], [6.218, 1.365, 9.889], [9.949, 9.379, 12.441], [8.361, 1.716, 11.403], [1.874, 2.753, 11.456], [3.788, 9.513, 8.148], [1.086, 4.467, 8.056], [6.609, 2.054, 5.495], [2.963, 7.455, 6.177], [7.716, 6.451, 10.97], [4.731, 3.863, 5.87], [5.959, 2.714, 12.025], [7.269, 6.734, 12.492], [4.02, 1.155, 5.342], [4.552, 3.467, 12.183], [1.961, 10.139, 11.756], [7.291, 9.809, 13.022], [8.201, 5.135, 7.177], [9.337, 1.757, 5.747], [6.716, 5.608, 6.608], [0.533, 1.937, 11.848], [8.079, 3.522, 7.204], [2.84, 0.066, 7.379], [6.01, 0.874, 8.37], [7.459, 3.872, 10.209], [5.057, 2.26, 6.028], [9.622, 5.495, 6.406], [9.834, 1.605, 10.784], [7.014, 2.429, 10.846], [3.342, 8.028, 7.655], [1.396, 0.926, 5.3], [5.08, 5.308, 6.595], [3.402, 9.496, 11.307], [0.248, 5.151, 11.996], [7.493, 1.018, 7.691], [3.328, 2.398, 12.05], [7.016, 5.258, 13.092], [1.676, 6.366, 6.194], [4.423, 4.445, 10.76], [8.72, 9.121, 13.503], [9.938, 2.706, 9.593], [4.261, 6.503, 5.797], [3.533, 9.716, 9.716], [0.98, 6.589, 12.119], [0.707, 5.04, 6.544], [0.488, 9.601, 11.223], [0.707, 1.94, 7.572], [1.59, 4.251, 11.925], [5.08, 1.998, 7.641], [9.101, 9.388, 15.025], [9.006, 4.661, 23.161], [1.79, 1.479, 16.439], [5.39, 2.22, 20.62], [3.755, 2.074, 24.267], [7.255, 2.075, 24.269], [4.268, 0.485, 16.396], [5.504, 6.023, 24.642], [1.997, 8.947, 19.312], [2.017, 7.445, 20.796], [5.576, 4.954, 21.051], [8.936, 4.911, 21.064], [4.167, 8.808, 16.197], [0.251, 8.797, 22.885], [9.008, 3.218, 24.691], [3.754, 8.796, 22.882], [5.724, 8.531, 17.303], [10.139, 2.773, 15.086], [3.759, 6.075, 22.683], [3.678, 7.705, 18.991], [7.259, 4.903, 19.06], [7.249, 8.795, 22.884], [8.999, 9.909, 23.168], [7.253, 6.076, 22.683], [9.0, 0.775, 24.641], [1.975, 4.965, 20.97], [0.219, 6.438, 20.624], [5.502, 9.913, 23.171], [7.259, 3.546, 22.875], [2.004, 3.216, 24.685], [0.348, 1.138, 20.509], [2.007, 4.932, 17.417], [5.578, 3.719, 19.263], [8.754, 3.185, 17.272], [0.255, 6.077, 22.682], [5.507, 4.663, 23.16], [5.503, 0.778, 24.648], [0.252, 7.32, 24.271], [1.223, 5.108, 14.859], [3.753, 7.321, 24.271], [5.447, 10.216, 21.062], [8.999, 8.464, 24.696], [3.824, 4.76, 19.214], [9.006, 3.652, 19.35], [9.014, 2.152, 20.767], [7.302, 6.259, 20.582], [0.253, 2.073, 24.265], [2.002, 6.021, 24.638], [3.757, 3.545, 22.873], [2.003, 0.774, 24.638], [0.251, 0.826, 22.682], [0.227, 2.552, 18.907], [7.214, 1.014, 20.554], [7.249, 7.32, 24.272], [3.832, 10.255, 19.1], [1.891, 3.83, 19.221], [2.002, 9.908, 23.166], [5.432, 8.918, 19.281], [3.755, 6.305, 20.533], [9.692, 4.706, 13.093], [7.74, 7.536, 18.861], [9.137, 10.104, 20.834], [2.022, 10.179, 21.029], [3.761, 0.826, 22.684], [2.003, 8.464, 24.694], [3.68, 1.123, 20.586], [9.187, 9.33, 17.834], [7.25, 0.826, 22.685], [0.255, 3.546, 22.871], [5.5, 8.467, 24.7], [2.007, 4.66, 23.16], [9.003, 6.023, 24.64], [5.506, 3.22, 24.686], [1.996, 2.307, 20.814], [8.852, 8.82, 19.443], [0.119, 8.064, 19.312], [7.263, 2.322, 18.98], [7.221, 9.969, 19.296], [10.022, 0.949, 16.817], [5.079, 9.068, 14.464], [2.96, 0.782, 17.38], [4.741, 9.982, 12.047], [6.107, 5.892, 15.538], [2.446, 9.462, 17.206], [0.092, 5.058, 19.168], [8.419, 7.52, 16.451], [0.844, 0.136, 18.833], [6.121, 4.672, 14.483], [5.611, 3.234, 17.302], [5.598, 7.433, 20.62], [3.253, 2.156, 18.645], [4.552, 4.278, 13.56], [10.122, 4.396, 14.808], [7.454, 1.036, 16.514], [0.448, 7.08, 16.63], [6.952, 3.331, 15.09], [1.741, 6.118, 16.253], [8.934, 7.491, 20.946], [7.18, 2.607, 16.844]]}, "structure_after_r2SCAN": {"cell_angstrom": [10.5, 10.5, 30.0], "elements": "O O Si O O O O O O Si Si O Si Si Si O O O Si O O O Si O O O Si Si O O Si O O O Si O Si O O Si O O O O O Si O Si O Si Si O O Si Si Si O O O O O Si O O O O Si Si O O O O Hf O O Hf Hf O O Hf O O O Hf O O O O O O O O O Hf O O O Hf Hf O O Hf O Hf O O Hf O Hf O Hf O O O Hf O Hf Hf O O O O O Hf Hf O Hf Hf Hf Hf O O O O O O Hf O O O O Hf O O O V O O O La O V O O O O La O V O O O O V O O O V O V", "tags": "01111011100000101111101111100001011011100010001001100011011011101101010121122121111122211211222211222111122221212111122222112112111111221122222211111111111111111111111111", "positions_angstrom": [[4.499, 5.243, 8.124], [2.043, 2.792, 9.79], [8.376, 5.226, 10.156], [8.394, 7.466, 13.377], [5.944, 7.65, 12.426], [5.368, 9.921, 7.954], [8.918, 5.301, 15.686], [10.225, 0.116, 10.242], [2.532, 6.125, 9.832], [0.792, 3.009, 8.775], [7.914, 2.068, 6.5], [8.447, 5.785, 8.634], [2.76, 0.124, 5.76], [0.438, 2.083, 5.99], [1.876, 7.173, 10.985], [2.792, 8.955, 5.347], [3.066, 7.001, 15.96], [0.86, 8.273, 10.346], [3.781, 5.202, 9.56], [9.933, 5.093, 10.593], [3.205, 7.873, 11.55], [0.823, 3.657, 5.605], [5.738, 9.138, 13.095], [6.218, 1.372, 9.88], [9.924, 9.403, 12.492], [8.357, 1.7, 11.392], [1.879, 2.727, 11.448], [3.788, 9.513, 8.148], [1.086, 4.467, 8.056], [6.609, 2.054, 5.495], [2.963, 7.455, 6.177], [7.694, 6.417, 10.982], [4.731, 3.863, 5.87], [5.963, 2.711, 12.028], [7.248, 6.708, 12.515], [4.02, 1.155, 5.342], [4.544, 3.445, 12.188], [1.95, 10.122, 11.754], [7.254, 9.783, 13.098], [8.201, 5.135, 7.177], [9.337, 1.757, 5.747], [6.716, 5.608, 6.608], [0.536, 1.918, 11.842], [8.079, 3.522, 7.204], [2.84, 0.066, 7.379], [6.01, 0.874, 8.37], [7.47, 3.857, 10.189], [5.057, 2.26, 6.028], [9.622, 5.495, 6.406], [9.835, 1.588, 10.788], [7.016, 2.428, 10.853], [3.342, 8.028, 7.655], [1.396, 0.926, 5.3], [5.08, 5.308, 6.595], [3.395, 9.481, 11.321], [0.238, 5.114, 12.013], [7.493, 1.018, 7.691], [3.338, 2.359, 12.01], [6.97, 5.252, 13.137], [1.676, 6.366, 6.194], [4.421, 4.419, 10.75], [8.69, 9.091, 13.557], [9.939, 2.684, 9.584], [4.261, 6.503, 5.797], [3.534, 9.699, 9.717], [0.977, 6.547, 12.153], [0.707, 5.04, 6.544], [0.46, 9.584, 11.269], [0.707, 1.94, 7.572], [1.589, 4.226, 11.902], [5.08, 1.998, 7.641], [9.06, 9.334, 15.081], [8.936, 4.584, 23.257], [1.686, 1.351, 16.501], [5.308, 2.139, 20.703], [3.685, 1.997, 24.362], [7.185, 1.998, 24.364], [4.171, 0.386, 16.486], [5.434, 5.946, 24.737], [1.939, 8.855, 19.404], [1.955, 7.365, 20.893], [5.509, 4.875, 21.133], [8.87, 4.85, 21.146], [4.109, 8.738, 16.267], [0.181, 8.721, 22.981], [8.938, 3.142, 24.786], [3.684, 8.72, 22.978], [5.65, 8.478, 17.38], [10.008, 2.76, 15.145], [3.689, 5.998, 22.779], [3.629, 7.61, 19.096], [7.184, 4.827, 19.148], [7.179, 8.719, 22.979], [8.929, 9.833, 23.264], [7.183, 6.0, 22.779], [8.93, 0.698, 24.737], [1.896, 4.889, 21.058], [0.158, 6.36, 20.726], [5.432, 9.836, 23.267], [7.189, 3.47, 22.971], [1.934, 3.139, 24.78], [0.289, 1.062, 20.605], [1.95, 4.812, 17.463], [5.502, 3.65, 19.371], [8.664, 3.151, 17.355], [0.185, 6.0, 22.777], [5.437, 4.586, 23.256], [5.433, 0.701, 24.743], [0.182, 7.243, 24.367], [1.099, 5.086, 14.905], [3.683, 7.244, 24.367], [5.369, 10.139, 21.142], [8.929, 8.388, 24.791], [3.74, 4.66, 19.314], [8.937, 3.586, 19.458], [8.934, 2.074, 20.855], [7.225, 6.186, 20.677], [0.183, 1.997, 24.361], [1.932, 5.944, 24.733], [3.687, 3.468, 22.969], [1.933, 0.698, 24.734], [0.181, 0.749, 22.778], [0.136, 2.467, 18.99], [7.126, 0.954, 20.658], [7.179, 7.244, 24.368], [3.775, 10.165, 19.183], [1.818, 3.75, 19.308], [1.932, 9.831, 23.262], [5.377, 8.828, 19.388], [3.684, 6.217, 20.636], [9.664, 4.634, 13.066], [7.638, 7.478, 18.966], [9.098, 10.028, 20.934], [1.953, 10.098, 21.116], [3.691, 0.749, 22.78], [1.933, 8.387, 24.79], [3.602, 1.026, 20.68], [9.133, 9.276, 17.942], [7.18, 0.75, 22.78], [0.185, 3.469, 22.967], [5.43, 8.391, 24.796], [1.937, 4.583, 23.256], [8.933, 5.946, 24.735], [5.436, 3.144, 24.782], [1.924, 2.235, 20.898], [8.793, 8.755, 19.587], [0.048, 8.002, 19.44], [7.184, 2.246, 19.052], [7.175, 9.891, 19.427], [9.932, 0.911, 16.941], [5.011, 8.993, 14.493], [2.85, 0.67, 17.476], [4.726, 9.958, 12.071], [5.969, 5.897, 15.565], [2.392, 9.338, 17.299], [0.034, 4.98, 19.257], [8.366, 7.51, 16.607], [0.823, 0.072, 18.908], [6.038, 4.672, 14.527], [5.508, 3.164, 17.393], [5.528, 7.355, 20.735], [3.144, 2.039, 18.713], [4.493, 4.273, 13.542], [10.0, 4.373, 14.831], [7.346, 1.007, 16.557], [0.392, 6.974, 16.777], [6.829, 3.345, 15.178], [1.677, 6.029, 16.334], [8.855, 7.443, 21.04], [7.085, 2.564, 16.957]]}, "run_times": ["melt and quench of 2 cells with the learned potential PET-MAD, 64 runs (170 atoms): 3,049 to 9,246 s each on 4 vCPUs (AMD EPYC).", "r²SCAN relaxation, 128 runs (170 atoms): 120 to 1,245 s each on 16 vCPUs (AMD EPYC, Intel Xeon).", "HSE06 single point, 4 runs (170 atoms): 857 to 1,393 s each on 16 vCPUs (AMD EPYC, Intel Xeon)."]}